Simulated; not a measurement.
{"formula": "LiSrLa3FeO8", "space_group": "Amm2", "property": "Bader charges", "method": {"name": "r²SCAN+U (U = 2.5 eV on Fe), with Bader's analysis of the density", "program": "our DFT code", "known_error": "In our tests on over 100 crystals, our DFT code's and VASP's mean charges of an element differed by 0.01 e in the median, and by about 0.3 e at most, in perchlorates, where our DFT code's match a calculation with all the electrons."}, "notes": ["Sites are numbered by element in the order of the structure's list, and are given only where an element's atoms differ by 0.05 e or more.", "A Bader charge is not an oxidation state: in a salt it's usually smaller, and in an alloy it also counts how the atoms share the space.", "Our own script averages the atoms' charges, and gives any maximum of the density on a bond between two like atoms of a non-metal or metalloid to those atoms.", "The remaining notes are on the crystal's structure and ground state.", "In our tests on oxides, the gap in r²SCAN with a U missed measured ones by 0.5 eV on average, and was about as often too wide as too narrow.", "r²SCAN+U can choose the wrong magnetic order, or give one to a crystal that really has none."], "values": {"mean_charges_e": {"Li": 0.89, "Sr": 1.59, "La": 2.11, "Fe": 1.88, "O": -1.34}, "charges_of_unlike_sites_e": {"O1": -1.44, "O2": -1.4, "O3": -1.39, "O4": -1.41, "O5": -1.27}, "mean_basin_volumes_Å3": {"Li": 2.7, "Sr": 15.6, "La": 17.8, "Fe": 6.7, "O": 13.1}}, "structure": {"cell": {"a": 5.321, "b": 5.32, "c": 12.962}, "sites": [["Li", "2a", 0, 0, 0], ["Sr", "2b", 0.5, 0, 0.1295], ["La", "2a", 0, 0, 0.3465], ["La", "2a", 0, 0, 0.6282], ["La", "2b", 0.5, 0, 0.8504], ["Fe", "2b", 0.5, 0, 0.4877], ["O", "2a", 0, 0, 0.1673], ["O", "2a", 0, 0, 0.8075], ["O", "2b", 0.5, 0, 0.3211], ["O", "2b", 0.5, 0, 0.6641], ["O", "8f", 0.2568, 0.2408, 0.4861]], "relaxed_in": "r²SCAN+U (U = 2.5 eV on Fe)", "starting_structure": "a calculated one from the Materials Project"}, "ground_state": {"method": "r²SCAN+U", "program": "our DFT code", "energy_above_hull_meV_per_atom": 0, "magnetic_order": "antiferromagnetic"}, "run_times": {"this_property": ["Our DFT code, r²SCAN+U single point with Bader charges (28 atoms, 150 k-points, spin-polarised): 79 s on 16 vCPUs (Intel Xeon)."]}}